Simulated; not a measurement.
{"formula": "CsAu(N3)4", "space_group": "C2/c", "property": "Bader charges", "method": {"name": "r²SCAN, with Bader's analysis of the density", "program": "our DFT code", "known_error": "In our tests on over 100 crystals, our DFT code's and VASP's mean charges of an element differed by 0.01 e in the median, and by about 0.3 e at most, in perchlorates, where our DFT code's match a calculation with all the electrons."}, "notes": ["Sites are numbered by element in the order of the structure's list, and are given only where an element's atoms differ by 0.05 e or more.", "A Bader charge is not an oxidation state: in a salt it's usually smaller, and in an alloy it also counts how the atoms share the space.", "Our own script averages the atoms' charges, and gives any maximum of the density on a bond between two like atoms of a non-metal or metalloid to those atoms.", "The values leave out spin–orbit coupling.", "The remaining notes are on the crystal's structure and ground state.", "r²SCAN makes azides too stable beside N₂. So an azide can seem stable though the real one would release energy by giving off N₂.", "The gap in r²SCAN is typically 20 to 30% too narrow, by our tests."], "values": {"mean_charges_e": {"Cs": 0.92, "Au": 1.0, "N": -0.16}, "charges_of_unlike_sites_e": {"N1": -0.01, "N2": -0.2, "N3": -0.27, "N4": -0.27, "N5": -0.02, "N6": -0.19}, "mean_basin_volumes_Å3": {"Cs": 36.5, "Au": 22.3, "N": 15.0}}, "structure": {"cell": {"a": 10.355, "b": 11.045, "c": 8.45, "beta": 92.92}, "sites": [["Cs", "4e", 0, 0.0808, 0.25], ["Au", "4e", 0, 0.4895, 0.25], ["N", "8f", 0.0924, 0.1884, 0.6035], ["N", "8f", 0.1055, 0.2881, 0.6384], ["N", "8f", 0.1147, 0.3505, 0.175], ["N", "8f", 0.1328, 0.3917, 0.6714], ["N", "8f", 0.202, 0.1024, 0.9661], ["N", "8f", 0.2079, 0.3781, 0.1028]], "relaxed_in": "r²SCAN", "starting_structure": "a calculated one from the Materials Project"}, "ground_state": {"method": "r²SCAN", "program": "our DFT code", "energy_above_hull_meV_per_atom": 561, "magnetic_order": "none"}, "run_times": {"this_property": ["Our DFT code, r²SCAN single point with Bader charges (28 atoms, 96 k-points): 21 s on 16 vCPUs (AMD EPYC)."]}}